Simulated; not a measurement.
{"formula": "Rb2TlScF6", "space_group": "R-3", "property": "spin–orbit splittings at the band edges", "method": {"name": "r²SCAN with spin–orbit coupling", "program": "dft", "known_error": "In our tests on 11 semiconductors with no atom heavier than tellurium, r²SCAN's split-off energies were typically 5% under the measured ones (in Carrier and Wei, arXiv:cond-mat/0403409), while its gaps are usually too narrow, and its spin splittings have had only one test against measurement (Sakano et al., arXiv:1205.3005)."}, "notes": ["The bands, and so the gap, were made self-consistent with spin–orbit coupling, with no atom moved.", "The crystal has an inversion, which with time reversal keeps every level twofold, so no band's spins are split.", "Coordinates of k are in the reciprocal axes of the conventional cell.", "The remaining notes are on the crystal's structure and ground state.", "The gap of a halide in r²SCAN is typically 25 to 35% too narrow, by our tests.", "With spin–orbit coupling a gap in r²SCAN is usually too narrow, so it needn't be nearer the real one than the gap without."], "values": {"r²SCAN_gap_without_the_coupling_eV": 5.44, "r²SCAN_gap_with_the_coupling_eV": 5.11, "valence_top_at": "zone-boundary point k = (0.5, 0, 0.5)", "conduction_bottom_at": "zone-boundary point k = (0, 0, 1.5)", "valence_spin_splitting_meV": 0, "valence_spin_splitting_coefficient_α_eV_Å": 0, "conduction_spin_splitting_meV": 0, "conduction_spin_splitting_coefficient_α_eV_Å": 0}, "structure": {"cell": {"a": 6.615, "c": 15.276}, "sites": [["Rb", "6c", 0, 0, 0.257], ["Tl", "3a", 0, 0, 0], ["Sc", "3b", 0, 0, 0.5], ["F", "18f", 0.0558, 0.2723, 0.5766]], "relaxed_in": "r²SCAN", "starting_structure": "a calculated one from the Alexandria database"}, "ground_state": {"method": "r²SCAN", "program": "dft", "energy_above_hull_meV_per_atom": 17, "magnetic_order": "none"}, "notes_on_the_results": {"notes": ["Without the coupling, neither edge is a threefold level that lies clear of the other bands, so no split-off energy is given."]}, "run_times": {"this_property": ["r²SCAN+SOC single point with band energies (10 atoms, 4×4×4 k-mesh, with a search for the band edges over many further k-points): 8 s on 16 vCPUs (AMD EPYC)."]}}